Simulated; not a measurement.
{"fragment": "SiCl4", "formula": "SiCl4", "covered_by": "C*, 12 in the cell, or 8.9 a nm²", "face": "Mo₃Si(110)", "about": "Part of a network of reactions for the thermal atomic layer deposition of Mo3Si on itself. The slab was cut from the crystal at rev-vdW-DF2's lattice (a = 4.891 Å), and is 6.7 Å thick, with its lowest 44% of atoms held and Si outermost. In rev-vdW-DF2 it had the lowest surface energy of 15 endings of 5 low-index faces that aren't polar, each in its smallest cell, at chemical potentials midway between those of the film's equilibria with its two neighbouring solids. In rev-vdW-DF2's tests of this slab with Cl, CO and an adatom, a finer k-mesh than the energies' moved an energy of adsorption by up to 0.008 eV (0.5%), a wider cell (where the site was the same) by 0.005 eV (0.3%), and more held layers by 0.05 eV (3.1%), where the percentages are of those energies' mean size.", "method": "Plane-wave PAW DFT in our DFT code. rev-vdW-DF2 made the structures and vibrations, from starts that learned potentials proposed, and r²SCAN+rVV10, optB88-vdW and RPBE are single points on those structures. optB88-vdW is close kin to rev-vdW-DF2, so their agreement shows little. RPBE has no dispersion, so it binds large fragments too weakly, to the slab and to each other. A star marks what is adsorbed. Energies are electronic, with no zero-point energy unless they say so. PET-MAD ran with D3 dispersion. The slab is Mo48Si24, with its lowest 32 atoms held, in a cell of 1.35 nm² by 25 Å, with a dipole correction. Its k-mesh is 2×2 shifted for structures and 3×3 shifted for energies, which are extrapolated from a Gaussian smearing of 0.2 eV. Each energy had a search for lower electronic states. rev-vdW-DF2's also tested for a magnet, and the other methods have spin only where it found one. In a bond or a structure the slab's atoms are marked (s) and the layer's (l), and z is from the slab's highest atom under the layer alone. Atoms count as bonded within 1.22 times the sum of their covalent radii plus 0.1 Å, and hollows of different stacking aren't told apart. Wavenumbers are with the slab held still, so by the reduced mass the stretch of a bond to one of its atoms is too low, by up to about half where that atom is much the lighter. The layer is held still too, so the stretch of a heavy atom's bond to one of its light atoms can be several times too low. The layer's copies are spectators, and whatever the equation names is added to them. Every structure has that same count, which stay whole on the slab but are arranged anew, and its energy is taken against the layer alone, as its own search arranged it, which needn't be the lowest way. What is added can squeeze the spectators into the rest of a small cell, which can cost more than on a wide face at this coverage. Only a metal atom that is added, bare or in a complex, may bond to spectators, and not if one of its ligands is their like. Any other bond to one counts as another species, and so as another step. Whether such a layer would form, or last at a process's temperature, isn't tested here.", "the_layer_alone_in_rev-vdW-DF2": {"copies_by_their_bonds": {"C to 2 Mo and 2 Si": 6, "C to 3 Mo and 1 Si": 2, "C to 4 Mo and 1 Si": 2, "C to 5 Mo and 1 Si": 2}, "copies_under_a_slab_atom": 4, "it_rebuilds_the_face": "It moves atoms of the slab by up to about 1.6 Å."}, "known_errors": ["Against 9 binding energies of H, O and small molecules on Ru, Rh and Ir, derived from measurements, the mean absolute error was 0.33 eV (29% of the mean size) in rev-vdW-DF2, 0.49 (43%) in r²SCAN+rVV10, 0.33 (29%) in optB88-vdW and 0.29 (25%) in RPBE. In rev-vdW-DF2, all of them were too strong. RPBE's error is mostly that of NH₃ and two alkanes, which it binds too weakly or not at all. In rev-vdW-DF2, 7 differences between them of over 0.2 eV (0.61 on average) were 25% off, and 100% had the right sign. So rev-vdW-DF2 missed our pass mark (0.2 eV and 25%, with differences under 50% off and 85% right in sign). Trends between faces are barely tested. No measured case had a halogen, a precursor or a large ligand, or was on Mo or a compound.", "That check is of clean faces. Among spectators only two values were checked, water's binding among O on Ru and CO's barrier to burning among O on Rh (with 0.44 of a layer, against the measured 0.5), and the mean absolute error was 0.18 eV (20% of the mean size) in rev-vdW-DF2, 0.33 (37%) in r²SCAN+rVV10, 0.18 (21%) in optB88-vdW and 0.27 (30%) in RPBE. These are too few for a pass.", "A lower arrangement may exist. A fragment that is no step's reactant has seldom had such a start.", "Of 161 random states and tops on covered faces, a search twice as long from another seed found one lower by over 0.1 eV for 29 (18%), by 1.12 eV at most, and only a higher one for 25. It found one for 1 of the 2 that had none.", "In 14 random cases with no spin in the narrower cells, VASP's r²SCAN+rVV10 gave the saddles' heights over their two ends within 0.008 eV of this program's on average (1.0% of their mean size), and 0.04 eV at worst."], "search": "The learned potential PET-MAD relaxed 112 starts, and then 64 changes to the lowest. The starts brought the free molecule down onto the layer or into a hole in it, or took its poses from the clean face, so a lower form may lie behind a barrier. Some were set aside, as two spectators came within bonding distance (16 starts); one of the slab's atoms left its site (2 starts). Another learned potential relaxed the lowest again. DFT relaxed 6 of the proposed structures.", "reaction": "SiCl4(g) → SiCl4*", "its_energy_eV": {"covered": {"rev-vdW-DF2": -0.44, "r²SCAN+rVV10": -0.49, "optB88-vdW": -0.57, "RPBE": 0.27, "range": "0.84 eV, 190% of their mean size (0.13 eV without RPBE)", "signs": "differ, but only by RPBE's"}, "clean": {"rev-vdW-DF2": -0.43, "r²SCAN+rVV10": -0.47, "optB88-vdW": -0.54, "RPBE": 0.3}}, "rise_from_the_clean_face_eV": {"rev-vdW-DF2": -0.01, "r²SCAN+rVV10": -0.02, "optB88-vdW": -0.03, "RPBE": -0.03, "range": "0.02 eV, of values near zero (0.02 eV without RPBE)", "signs": "too near zero to tell"}, "in_rev-vdW-DF2": {"bonded": "it lies clear of the slab", "bonded_on_the_clean_face": "no bond to the slab", "bonds_to_the_slab_Å": "none, and the nearest contact is 3.62 Å", "own_bonds_Å": {"Cl1–Si2": 2.04, "Si2–Cl3": 2.04, "Si2–Cl4": 2.03, "Si2–Cl5": 2.04}, "bader_charge_e": -0.03, "bader_charges_e": {"Cl1": -0.73, "Si2": 2.86, "Cl3": -0.73, "Cl4": -0.72, "Cl5": -0.71}, "work_function_eV": {"the_layer_alone": 4.73, "with_it": 4.63}, "wavenumbers_cm-1": "13 18 26 33 37 40 138 141 204 207 208 393 571 585 592", "to_the_nearest_spectators_Å": ["Cl3–C(l) 3.51", "Cl4–C(l) 3.61", "Cl3–C(l) 3.87"], "structure_Å": "Cl1 0.00 0.00 2.34; Si2 -0.15 -1.94 2.94; Cl3 1.01 -3.11 1.72; Cl4 -2.08 -2.56 2.85; Cl5 0.53 -2.10 4.86; C(l) 1.94 -4.63 -1.30; C(l) -2.60 -1.02 -0.38; C(l) -1.75 -4.35 -0.70"}, "doubts": ["Some of these results are doubtful; see the notes after them."], "notes_on_the_results": {"doubts": ["SiCl4*, with the layer, moves an atom of the slab by about 1.58 Å, so it doesn't simply lie on the face as that was cut."]}, "run_times": ["a search for a fragment's layers with the learned potential PET-MAD (92 atoms): 2,992 s on 16 vCPUs (AMD EPYC).", "anneals by molecular dynamics, and relaxations with a learned potential, and not DFT (84 atoms): 124 s on one shared H100.", "relaxations with a learned potential, and not DFT, 2 runs (84 to 89 atoms): 2 s each on one shared H100.", "rev-vdW-DF2 relaxation of a slab in our DFT code, 10 runs (84 to 89 atoms): 95 to 506 s each on 16 vCPUs (AMD EPYC, Intel Xeon).", "rev-vdW-DF2 single point on a slab in our DFT code, with a search for lower electronic states, 4 runs (84 to 89 atoms): 30 to 901 s each on 16 vCPUs (AMD EPYC, Intel Xeon).", "a search for a fragment's poses with the learned potential PET-MAD (77 atoms): 465 s on 16 vCPUs (AMD EPYC).", "a search for a fragment's poses among spectators with the learned potential PET-MAD (89 atoms): 486 s on 16 vCPUs (AMD EPYC).", "r²SCAN+rVV10 single point on a slab in our DFT code, with a search for lower electronic states, 2 runs (84 to 89 atoms): 147 to 169 s each on 16 vCPUs (AMD EPYC).", "optB88-vdW single point on a slab in our DFT code, with a search for lower electronic states, 2 runs (84 to 89 atoms): 77 to 82 s each on 16 vCPUs (AMD EPYC, Intel Xeon).", "RPBE single point on a slab in our DFT code, with a search for lower electronic states, 2 runs (84 to 89 atoms): 49 to 61 s each on 16 vCPUs (AMD EPYC).", "rev-vdW-DF2 force constants of an adsorbate by finite differences in our DFT code (89 atoms): 523 s on 16 vCPUs (AMD EPYC)."]}